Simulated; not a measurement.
{"material": "amorphous Hf₀.₇B₀.₃O₁.₈₅ on GaP", "family": "amorphous insulators on silicon, germanium and other cubic channels", "design": {"channel": "GaP", "host": "Hf", "guest": "B", "share": 0.3, "nitrogen": 0}, "what": "one cell of amorphous Hf₀.₇B₀.₃O₁.₈₅", "formula": "Hf28B12O74", "method": "Quenched from the melt with the learned potential PET-MAD, which also gave the vibrations, and relaxed with its cell in r²SCAN (our DFT code). The gap with vibrations is from one snapshot, so its difference from the gap at rest is noisy. A gap is at Γ. It passes over one filled level for every 20 anions, and up to as many empty ones that are spread over fewer than ten atoms. The optical permittivity is from r²SCAN in VASP.", "check_against_measurements": {"summary": "This method failed its check, against internal photoemission from one group on 12 channels and photoemission from seven groups on silicon. Between channels, a change in the insulator's conduction edge over the channel's valence edge was 0.68 eV off (root mean square), where 0.5 was allowed and predicting no change gives 0.70. A change of insulator was 0.69 eV off for electrons, against 0.64, and 0.87 for holes, against 0.92. Without silica, both were about twice as far off as predicting no change. Against internal photoemission, the conduction edges of insulators other than silica lay 0.5 eV too low on silicon, on average, and 0.5 eV too high on germanium. Barriers for holes were 0.7 eV too high on average, and Al₂O₃'s and HfO₂'s on silicon 0.9 to 2.3 eV too high. Nine of the alloy channels weren't compared, SiGe among them. The channel's gap, which the barrier for electrons subtracts, is unchecked, as are the density, the permittivity and the bonds.", "properties": {}}, "caveats": ["By our own rule, a cell is partly crystallised if its cations' strongest Bragg peak is over half a perfect crystal's. Glassy ones have 0.15 to 0.4 of it, and some lie between.", "The hybrid's gaps of these glasses can miss those of real films by about 2 eV either way. Silica's is 9.9 eV against a measured 8.9 (Afanas'ev and Stesmans, 2000)."], "quench_ps": 13.8, "partly_crystallised": false, "density_g_cm3": 7.407, "optical_permittivity_zz": 3.705, "gap_ev": {"r2scan": 4.829, "hse06": 5.925, "dielectric_dependent_pbe0": 6.875, "dielectric_dependent_pbe0_with_vibrations": 6.414}, "cations": {"B": {"anions_around": 3.083, "median_bond_angstrom": 1.375}, "Hf": {"anions_around": 6.464, "median_bond_angstrom": 2.112}}, "largest_force_left_ev_angstrom": 0.048, "structure_from_learned_potential": {"lattice_angstrom": [[11.311, 0.0, 0.0], [0.0, 11.311, 0.0], [0.0, 0.0, 11.311]], "sites_fractional": [["Hf", 0.9286, 0.9717, 0.733], ["B", 0.8788, 0.5872, 0.3773], ["B", 0.6815, 0.6569, 0.9939], ["B", 0.1992, 0.4864, 0.7407], ["Hf", 0.8053, 0.5804, 0.791], ["O", 0.6408, 0.8796, 0.265], ["O", 0.1176, 0.4471, 0.6635], ["O", 0.9668, 0.676, 0.3498], ["Hf", 0.5473, 0.1833, 0.846], ["O", 0.3356, 0.24, 0.3493], ["O", 0.906, 0.4747, 0.3474], ["O", 0.3859, 0.2618, 0.8921], ["Hf", 0.4432, 0.3625, 0.0561], ["O", 0.7688, 0.0348, 0.1311], ["O", 0.2118, 0.5512, 0.1197], ["O", 0.7524, 0.7574, 0.9641], ["O", 0.4987, 0.6725, 0.3271], ["O", 0.0909, 0.3198, 0.2489], ["O", 0.4832, 0.0943, 0.1596], ["B", 0.4249, 0.8532, 0.9741], ["O", 0.8522, 0.8325, 0.1494], ["Hf", 0.159, 0.1889, 0.1428], ["B", 0.9523, 0.7963, 0.3589], ["Hf", 0.6366, 0.1593, 0.1126], ["O", 0.9683, 0.098, 0.5914], ["O", 0.0059, 0.3717, 0.9849], ["Hf", 0.9421, 0.7604, 0.0077], ["O", 0.6902, 0.0563, 0.3814], ["O", 0.2585, 0.7681, 0.7917], ["B", 0.4957, 0.9679, 0.7952], ["O", 0.4094, 0.0552, 0.8045], ["Hf", 0.0028, 0.2122, 0.9173], ["Hf", 0.9379, 0.9945, 0.1752], ["O", 0.0345, 0.8668, 0.6055], ["O", 0.3084, 0.7147, 0.5011], ["O", 0.0407, 0.8655, 0.3071], ["O", 0.2147, 0.9572, 0.4924], ["Hf", 0.1453, 0.6793, 0.2194], ["O", 0.4956, 0.6408, 0.7501], ["Hf", 0.0501, 0.0033, 0.4494], ["O", 0.9843, 0.1512, 0.0935], ["Hf", 0.6448, 0.0581, 0.5653], ["O", 0.3026, 0.5292, 0.6901], ["Hf", 0.2431, 0.8358, 0.6245], ["Hf", 0.0794, 0.5293, 0.9985], ["O", 0.3048, 0.7696, 0.2075], ["O", 0.2144, 0.0428, 0.2106], ["O", 0.5656, 0.6829, 0.5498], ["O", 0.5921, 0.0127, 0.7352], ["Hf", 0.2261, 0.548, 0.5212], ["Hf", 0.357, 0.6192, 0.8501], ["O", 0.5668, 0.3107, 0.195], ["O", 0.1412, 0.1535, 0.449], ["O", 0.6102, 0.4461, 0.5834], ["O", 0.1994, 0.5038, 0.8605], ["O", 0.3183, 0.9294, 0.9968], ["Hf", 0.7577, 0.7688, 0.546], ["O", 0.1265, 0.7169, 0.9776], ["O", 0.1676, 0.1517, 0.9643], ["O", 0.5947, 0.2861, 0.9849], ["O", 0.8741, 0.8539, 0.4278], ["O", 0.2759, 0.1944, 0.6277], ["O", 0.1676, 0.9903, 0.7703], ["O", 0.9421, 0.6029, 0.8964], ["O", 0.3816, 0.4769, 0.4451], ["O", 0.7684, 0.2841, 0.233], ["O", 0.4296, 0.5182, 0.9823], ["O", 0.6917, 0.5614, 0.9243], ["Hf", 0.6803, 0.8784, 0.0938], ["Hf", 0.3703, 0.963, 0.1827], ["Hf", 0.1179, 0.2721, 0.5824], ["O", 0.939, 0.2813, 0.501], ["O", 0.6263, 0.8856, 0.4729], ["O", 0.6135, 0.6731, 0.0927], ["O", 0.789, 0.9255, 0.6388], ["O", 0.2885, 0.3079, 0.1253], ["O", 0.0972, 0.2383, 0.7653], ["B", 0.6633, 0.3852, 0.6725], ["Hf", 0.9302, 0.3037, 0.3187], ["Hf", 0.4496, 0.8067, 0.4454], ["Hf", 0.1666, 0.8764, 0.9138], ["O", 0.9761, 0.8508, 0.849], ["O", 0.621, 0.065, 0.9635], ["O", 0.4909, 0.8715, 0.8657], ["O", 0.956, 0.0989, 0.3228], ["O", 0.7703, 0.4297, 0.719], ["O", 0.1875, 0.5707, 0.3447], ["O", 0.4938, 0.1268, 0.5294], ["O", 0.0452, 0.9135, 0.0551], ["O", 0.9054, 0.6973, 0.6416], ["O", 0.8908, 0.1038, 0.8387], ["Hf", 0.2761, 0.3967, 0.2988], ["B", 0.0145, 0.7427, 0.6165], ["B", 0.5766, 0.6697, 0.673], ["Hf", 0.3332, 0.1093, 0.4636], ["O", 0.6924, 0.6953, 0.7055], ["O", 0.1151, 0.681, 0.5985], ["O", 0.992, 0.6298, 0.1263], ["O", 0.4978, 0.8707, 0.082], ["O", 0.6136, 0.2873, 0.7241], ["O", 0.4061, 0.9576, 0.3591], ["O", 0.7806, 0.6276, 0.4348], ["B", 0.6638, 0.3489, 0.2563], ["B", 0.6582, 0.9462, 0.3618], ["O", 0.4173, 0.4804, 0.2078], ["O", 0.4091, 0.8851, 0.6028], ["B", 0.885, 0.1858, 0.5572], ["Hf", 0.5494, 0.5255, 0.4367], ["Hf", 0.2593, 0.1521, 0.8044], ["Hf", 0.437, 0.6472, 0.1484], ["O", 0.3902, 0.7305, 0.9842], ["O", 0.1765, 0.3853, 0.4614], ["O", 0.7717, 0.1793, 0.5785], ["O", 0.6565, 0.4364, 0.3345]]}, "structure_after_r2scan": {"lattice_angstrom": [[11.337, 0.05, -0.103], [0.05, 11.186, 0.158], [-0.103, 0.158, 11.161]], "sites_fractional": [["Hf", 0.9123, 0.9675, 0.7306], ["B", 0.8766, 0.5859, 0.3737], ["B", 0.6959, 0.6593, 0.9839], ["B", 0.1974, 0.4816, 0.7485], ["Hf", 0.8208, 0.5718, 0.7823], ["O", 0.6392, 0.8968, 0.2469], ["O", 0.1112, 0.4509, 0.6707], ["O", 0.9611, 0.6758, 0.3429], ["Hf", 0.5578, 0.18, 0.8647], ["O", 0.3018, 0.2374, 0.3236], ["O", 0.9035, 0.473, 0.3456], ["O", 0.3987, 0.2613, 0.8977], ["Hf", 0.4484, 0.355, 0.0675], ["O", 0.7812, 0.0466, 0.1316], ["O", 0.1932, 0.5307, 0.1397], ["O", 0.7583, 0.7649, 0.947], ["O", 0.5074, 0.6816, 0.3282], ["O", 0.0851, 0.3262, 0.2409], ["O", 0.4582, 0.1017, 0.1496], ["B", 0.4269, 0.8477, 0.9746], ["O", 0.8524, 0.8392, 0.1385], ["Hf", 0.1752, 0.1931, 0.1553], ["B", 0.9488, 0.7961, 0.3553], ["Hf", 0.6307, 0.1456, 0.1527], ["O", 0.9543, 0.0922, 0.5927], ["O", 0.9882, 0.3707, 0.965], ["Hf", 0.9424, 0.762, 0.0038], ["O", 0.6535, 0.079, 0.3526], ["O", 0.2557, 0.753, 0.7952], ["B", 0.5021, 0.9687, 0.7992], ["O", 0.42, 0.0584, 0.8121], ["Hf", 0.007, 0.2054, 0.9194], ["Hf", 0.9453, 0.9972, 0.1729], ["O", 0.0287, 0.8747, 0.6083], ["O", 0.3185, 0.7146, 0.5158], ["O", 0.0394, 0.8653, 0.3069], ["O", 0.2134, 0.9572, 0.4899], ["Hf", 0.1424, 0.6866, 0.2076], ["O", 0.4987, 0.6371, 0.749], ["Hf", 0.0443, 0.0013, 0.4532], ["O", 0.0001, 0.155, 0.0988], ["Hf", 0.6276, 0.0609, 0.5626], ["O", 0.304, 0.5132, 0.6968], ["Hf", 0.2519, 0.8452, 0.6348], ["Hf", 0.072, 0.5188, 0.0014], ["O", 0.3073, 0.7649, 0.2039], ["O", 0.206, 0.0292, 0.2138], ["O", 0.569, 0.6865, 0.5491], ["O", 0.599, 0.0177, 0.7415], ["Hf", 0.226, 0.5533, 0.5254], ["Hf", 0.3639, 0.6062, 0.8516], ["O", 0.5593, 0.3024, 0.222], ["O", 0.1296, 0.1564, 0.4534], ["O", 0.607, 0.4415, 0.5875], ["O", 0.1993, 0.4997, 0.8696], ["O", 0.3213, 0.9258, 0.9919], ["Hf", 0.754, 0.7677, 0.539], ["O", 0.1366, 0.7109, 0.0006], ["O", 0.1781, 0.1526, 0.9685], ["O", 0.6046, 0.2702, 0.0107], ["O", 0.8723, 0.8553, 0.4241], ["O", 0.2742, 0.1985, 0.6252], ["O", 0.198, 0.9824, 0.7651], ["O", 0.9564, 0.6094, 0.8865], ["O", 0.3778, 0.4785, 0.4442], ["O", 0.7642, 0.2866, 0.2409], ["O", 0.4468, 0.51, 0.9827], ["O", 0.7138, 0.56, 0.9216], ["Hf", 0.6818, 0.8891, 0.0727], ["Hf", 0.3635, 0.9574, 0.1794], ["Hf", 0.1142, 0.2779, 0.5846], ["O", 0.9333, 0.2823, 0.5048], ["O", 0.6258, 0.8978, 0.4591], ["O", 0.629, 0.6746, 0.083], ["O", 0.7742, 0.9203, 0.6372], ["O", 0.2837, 0.3247, 0.1117], ["O", 0.0986, 0.2297, 0.7649], ["B", 0.6681, 0.3795, 0.6762], ["Hf", 0.9305, 0.3012, 0.318], ["Hf", 0.4483, 0.8091, 0.448], ["Hf", 0.1705, 0.8676, 0.9134], ["O", 0.9914, 0.8499, 0.8418], ["O", 0.6205, 0.0427, 0.9869], ["O", 0.4974, 0.8673, 0.8678], ["O", 0.9474, 0.0994, 0.3268], ["O", 0.7793, 0.4205, 0.713], ["O", 0.1881, 0.5903, 0.35], ["O", 0.4814, 0.1373, 0.5226], ["O", 0.0491, 0.9104, 0.0513], ["O", 0.9076, 0.6994, 0.639], ["O", 0.8917, 0.0957, 0.8442], ["Hf", 0.2624, 0.4194, 0.289], ["B", 0.0155, 0.7487, 0.6167], ["B", 0.5817, 0.6646, 0.6739], ["Hf", 0.3196, 0.1145, 0.4551], ["O", 0.6985, 0.6842, 0.7035], ["O", 0.1174, 0.6909, 0.5963], ["O", 0.9815, 0.6258, 0.1207], ["O", 0.4963, 0.8594, 0.0866], ["O", 0.6219, 0.2819, 0.7357], ["O", 0.4029, 0.961, 0.3581], ["O", 0.7808, 0.6265, 0.4338], ["B", 0.6614, 0.3507, 0.2672], ["B", 0.6433, 0.9607, 0.3449], ["O", 0.4189, 0.4885, 0.2103], ["O", 0.4174, 0.8933, 0.6073], ["B", 0.8758, 0.1845, 0.5538], ["Hf", 0.5449, 0.5248, 0.4376], ["Hf", 0.2681, 0.1527, 0.8082], ["Hf", 0.4567, 0.6547, 0.1477], ["O", 0.3918, 0.7235, 0.9823], ["O", 0.1708, 0.3939, 0.4602], ["O", 0.76, 0.1761, 0.5627], ["O", 0.6569, 0.4478, 0.3331]]}, "run_times": ["r²SCAN and HSE06 on the channel's crystal in our DFT code (8 atoms): 15 s on 16 vCPUs (AMD EPYC).", "melt, quench and vibrations of the glass with PET-MAD, 6 runs (114 atoms): 2,538 to 2,713 s each on 4 vCPUs (AMD EPYC).", "r²SCAN relaxation of the glass in our DFT code, 6 runs (114 atoms): 170 to 969 s each on 16 vCPUs (AMD EPYC, Intel Xeon).", "levels of the glass in our DFT code, once with HSE06 and twice with dielectric-dependent PBE0, 6 runs (114 atoms): 505 to 909 s each on 16 vCPUs (AMD EPYC, Intel Xeon).", "melt and quench of the insulator on the channel with PET-MAD, 10 runs (214 atoms): 488 to 1,560 s each on 16 vCPUs (AMD EPYC, Intel Xeon).", "r²SCAN relaxation of the stack in our DFT code, 10 runs (214 atoms): 179 to 693 s each on 16 vCPUs (AMD EPYC, Intel Xeon)."]}